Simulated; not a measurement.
{"formula": "Hf6PdBi2", "space_group": "P-62m", "property": "relaxed structure and formation energy", "method": {"name": "r²SCAN", "program": "our DFT code", "known_error": "On compounds other than oxides and halides in our tests, it missed measured formation enthalpies by 0.06 eV per atom and volumes by 1.6% on average. Its competing phases and elements may have used any of our builds. Put on one zero, their energies agreed within 0.13 meV per atom in nine of ten, but about one magnetic run in fifty ended in another state."}, "notes": ["A learned potential took the relaxation's first steps, and DFT finished it. No distortion of lower symmetry was looked for, except any that an order of spins or orbitals brings, so the crystal may be unstable against one.", "The values with spin–orbit coupling rest on a further run, with no atom moved. All the others leave it out. In our tests on six compounds, our DFT code and VASP differed by 0.01 eV per atom on average in the coupling's effect on the formation energy.", "The hull is built from a list of measured and predicted phases of these elements, in the same method. Most of those were relaxed by a learned potential and then loosely by DFT, which in a few left the potential's cell as it was.", "In our tests the cohesive energies of 22 transition metals missed by 0.4 eV per atom on average, and a compound carries its elements' errors in proportion.", "Without spin–orbit coupling, which lowers free atoms of Tl, Pb, Bi and Po, the cohesive energy is too high.", "The states at the Fermi level are averaged over about 0.1 eV.", "A label such as Hf1 counts that element's sites, in the structure's order.", "The formation energy is relative to hcp Hf, fcc Pd (ferromagnetic in r²SCAN, unlike the real metal; the moments lower that metal by about 10 meV per Pd atom) and rhombohedral Bi.", "Our list of phases has no other structure of this formula, so none was compared."], "values": {"formation_energy_eV_per_atom": -0.315, "energy_above_hull_meV_per_atom": 0, "cohesive_energy_eV_per_atom": 5.52, "band_gap_eV": 0.0, "states_at_fermi_level_per_eV_per_atom": 0.52, "unenhanced_sommerfeld_coefficient_mJ_per_K2_per_mol_of_atoms": 1.23, "density_g_per_cm3": 13.43, "volume_Å3_per_atom": 21.91, "magnetic_order": "none", "formation_energy_with_spin_orbit_eV_per_atom": -0.297, "band_gap_with_spin_orbit_eV": 0.0, "states_at_fermi_level_with_spin_orbit_per_eV_per_atom": 0.53, "dimensions_of_bonding": 3, "is_polar": false, "nearest_neighbours_Å": {"Hf–Pd": 2.67, "Hf–Bi": 3.02}, "neighbours": {"Hf1": "4 Bi at 3.03 Å, 1 Pd at 3.12 Å and 8 Hf (4 at 3.29, 2 at 3.36 and 2 at 3.68 Å)", "Hf2": "2 Pd at 2.67 Å (87° apart), 2 Bi at 3.02 Å and 10 Hf (4 at 3.29, 4 at 3.36 and 2 at 3.68 Å)", "Pd": "9 Hf (6 at 2.67 and 3 at 3.12 Å)", "Bi": "9 Hf (3 at 3.02 and 6 at 3.03 Å)"}, "shortest_distances_of_other_pairs_Å": {"Pd–Pd": 3.68, "Bi–Bi": 3.68}, "lowest_mixture_of_other_formulas": [{"formula": "Hf2Bi", "space_group": "C2/m", "share_of_atoms": 0.667, "formation_energy_eV_per_atom": -0.212, "structure_is_from": "the Materials Project"}, {"formula": "Hf2Pd", "space_group": "I4/mmm", "share_of_atoms": 0.333, "formation_energy_eV_per_atom": -0.514, "structure_is_from": "the Materials Project"}], "energy_above_that_mixture_meV_per_atom": -2}, "structure": {"cell": {"a": 7.865, "c": 3.681}, "sites": [["Hf", "3f", 0.3965, 0, 0], ["Hf", "3g", 0.7533, 0, 0.5], ["Pd", "1a", 0, 0, 0], ["Bi", "2d", "1/3", "2/3", 0.5]], "relaxed_in": "r²SCAN", "before_relaxation": {"source": "a calculated one from the Open Quantum Materials Database", "space_group": "P-62m", "cell": {"a": 7.906, "c": 3.676}, "sites": [["Hf", "3f", 0.3944, 0, 0], ["Hf", "3g", 0.7528, 0, 0.5], ["Pd", "1a", 0, 0, 0], ["Bi", "2d", "1/3", "2/3", 0.5]]}}, "notes_on_the_results": {"notes": ["The relaxed crystal is itself among the listed phases, one built by analogy with a form of Hf₆NiBi₂.", "No lower state came from starting with parallel or opposed spins."]}, "run_times": {"relaxation_and_ground_state": ["The learned potential PET-MAD, first guess at the structure, which DFT may not use (9 atoms): 13 s on 4 vCPUs (AMD EPYC).", "Our DFT code, r²SCAN single point, 10 runs (9 atoms): from 15 s (250 k-points, light settings) to 52 s (250 k-points, spin-polarised, light settings) on 4 vCPUs, summing to 5.2 min.", "Our DFT code, r²SCAN single point, 2 runs (18 atoms, spin-polarised, light settings): 27 s (5×5×5 k-mesh) and 78 s (180 k-points) on 16 vCPUs (AMD EPYC).", "Our DFT code, r²SCAN relaxation (9 atoms, 250 k-points, 5 steps): 35 s on 4 vCPUs (AMD EPYC).", "Our DFT code, r²SCAN single point with band energies (9 atoms, 275 k-points, bands at 132 k-points): 16 s on 16 vCPUs (AMD EPYC).", "Our DFT code, r²SCAN single point with density of states (9 atoms, 128 k-points, 1,024-point k-mesh for the density of states): 30 s on 4 vCPUs (AMD EPYC).", "Our DFT code, r²SCAN+SOC single point with density of states (9 atoms, 128 k-points, 1,024-point k-mesh for the density of states): 41 s on 16 vCPUs (AMD EPYC).", "Together these used 69 vCPU-minutes."]}}